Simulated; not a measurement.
{"formula": "GaAs", "crystal": "GaAs", "space_group": "F-43m", "property": "how much a point defect lowers the lattice thermal conductivity", "of": {"defect": "H on As's site", "site": "4c (0.25, 0.25, 0.25)", "charge": -2, "unpaired_electrons": 0, "guest's_distance_from_that_site_in_r²SCAN_Å": 1.16, "masses_amu": {"H": 1.0, "As": 74.9}, "1e20_per_cm3_as_percent_of_the_atoms": 0.23}, "series": ["Defects on As's site in GaAs, at a charge of −2, as scatterers of heat", "H on As's site in GaAs, at each charge, as a scatterer of heat", "H on As's site in different crystals, at a charge of −2, as a scatterer of heat"], "method": {"programs": "VASP 6.6.1 for the forces, phono3py 4.13 for three-phonon scattering and the Boltzmann equation, FourPhonon 1.3 for four-phonon scattering, and our own scripts for the sum over the three lowest branches, isotope scattering (by Tamura's formula), relaxations, force constants and T-matrix", "steps": ["The defect's spin and starting structure were taken from a separate search of ours in VASP, among several structures. By that search's energies in r²SCAN, set against HSE06's band edges, this is its stable charge for Fermi levels from 1.02 to 1.36 eV above the valence-band top, in a gap of 1.36 eV.", "It was relaxed in r²SCAN in supercells of 64 and 216 sites, and from r²SCAN's structure in HSE06 and in PBEsol in 64, each at that method's own lattice constants, in a uniform background charge. Since one k-point can distort a defect in the small supercell, r²SCAN relaxed it there with 4 symmetric ones, and the force that one alone then leaves was taken out of the other two methods' relaxations. Its distances and stretching constants are given for the large supercell in r²SCAN, and for the small one in the other two.", "In each of those, force constants were calculated for the guest and its first neighbours, and for any far-moved or spin-bearing atoms and their neighbours, by moves of ±0.02 Å, with symmetry used for equivalent atoms. In r²SCAN's small supercell that was done for the nearest 19 atoms, out to about the second neighbours, and every method takes the outer ones' part from there. HSE06 and PBEsol take the change from the small supercell to the large one from r²SCAN. Further out, to about 11 Å, the change in the force constants comes from the defect's strain and the pure crystal's third-order constants.", "Each phonon's rate of scattering is the T-matrix's, which holds to all orders for one defect in an endless crystal (after Mingo and others, 2010). It's averaged over the defect's orientations, multiplied by the concentration, and added to the phonon's other rates. A rate that is given for a frequency is a weighted mean over the phonons within about 12% of it, each scaled to it as the fourth power (or within about 20% and as the square, for the pure crystal's). So near a sharp resonance it can be far from the rate at that very frequency. Mass and bonds interfere, so their separate parts don't add up to the whole. A resonance here is a frequency at which one scattering channel's phase shift rises through an odd multiple of π/2, where that channel scatters as strongly as it can. It may be sharp or very broad, and is counted only if the shift goes on by at least 0.1π before it falls back. The shifts are found with the crystal's spectrum smoothed over about 0.2% of its highest frequency, so a resonance that needs a sharper feature of that spectrum, such as a flat band's edge, isn't counted. In 200 tests on coarser grids of frequencies and wavevectors, 96% gave the same result within 3%. In the others the lowest resonance moved by up to 60%, or was found on only one grid.", "The pure crystal was relaxed in each method, at 0 K and with no thermal expansion. HSE06's was relaxed in r²SCAN with the hybrid's change in the forces and stress added, as found in a supercell of 64 atoms.", "Its harmonic force constants come from moving each atom by ±0.02 Å, in r²SCAN in a supercell of 216 atoms. HSE06's and PBEsol's are those, plus the method's own difference from r²SCAN in 64 atoms. Each supercell has one k-point, away from Γ, and a cutoff of 420 eV. The host's Ga has its d shell in the PAW core. The dipoles' long-range part has VASP's Born charges in PBEsol, and the electronic permittivity in r²SCAN from our DFT code. It's multiplied by 1.01 in HSE06 and 0.88 in PBEsol, as fitted to their distant force constants.", "Its third- and fourth-order constants were fitted to the forces in small, randomly shaken supercells, in r²SCAN and in PBEsol. HSE06 has no fit of its own. It takes r²SCAN's, with the third order multiplied by 1.03, the ratio of the two methods' cubic forces in one shaken supercell.", "The conductivity is the lattice's alone, with three-phonon, four-phonon and natural isotope scattering, and is a mean over directions unless one is named. Relaxation times were summed over a mesh of 29,791 wavevectors, except in the three lowest branches, which our own script summed over 6,000 distinct ones that crowd towards Γ. There the three- and four-phonon rates are interpolated, with the three-phonon ones near Γ calculated on meshes two and four times as fine. For longer waves than were calculated, both are taken to fall as the square of the frequency. What the full solution of the Boltzmann equation adds to the relaxation times' result was taken from a mesh of 9,261 wavevectors, and the tunnelling between branches was added."], "known_error": "This method missed our pass mark against measurements at 300 K. For 11 impurities that give few free carriers, r²SCAN's added thermal resistivity is typically off by a factor of 1.6, either way, where the mark was 1.5. The worst three are off by 2.5 to 3, and the conductivity itself typically by 22%. Of 21 pairs of their samples that differ clearly, 15 are in the right order. A twelfth impurity gave no result. It's much worse for dopants that give free carriers. For five in Si, 3C-SiC and GaN, the measured added resistivity is typically four times r²SCAN's, and can be far more, probably because the carriers' own scattering is left out. So these values aren't those of a crystal with that many free carriers. The change in the force constants is cut off beyond the nearest atoms, in every method alike. Against r²SCAN's own forces for a frozen sound wave, on ten dopants, that put the bonds' part of the scattering off by about 10% in the middle of the acoustic band, and by a typical factor of 1.5 (2.7 at worst) at the lowest frequencies tested, either way. Against published calculations of 12 defects, r²SCAN's added resistivity is within 40% for nine. For three shallow dopants it's about two to four times smaller than theirs, which we haven't explained."}, "results": {"r²SCAN": {"mean_conductivity_at_300_K_without_free_carriers_W_per_m_K": {"pure": 43.2, "1e17 per cm³": 42.8, "1e18 per cm³": 40.2, "1e19 per cm³": 29.0, "1e20 per cm³": 11.5, "1e21 per cm³": 3.16}, "defects_per_cm3_that_lower_it_by": {"a tenth": 1.6e+18, "half": 2.5e+19}, "with_1e20_defects_per_cm3": {"fall_at_300_K_percent": 73, "added_thermal_resistivity_at_300_K_m_K_per_kW": 64, "conductivity_at_300_K_with_part_of_the_scattering_W_per_m_K": {"the change of mass alone": 35.5, "the change of the bonds alone": 11.5}, "other_conductivities_W_per_m_K": {"at 200 K": {"pure": 70.5, "with_defects": 14.1}, "at 400 K": {"pure": 30.7, "with_defects": 9.83}, "at 600 K": {"pure": 19.0, "with_defects": 7.72}, "with boundaries that limit free paths to 20 nm, at 300 K": {"pure": 7.19, "with_defects": 4.26}, "with boundaries that limit free paths to 100 nm, at 300 K": {"pure": 16.6, "with_defects": 6.38}, "with boundaries that limit free paths to 1000 nm, at 300 K": {"pure": 31.2, "with_defects": 7.83}}, "below_which_half_of_the_heat_is_carried_by_relaxation_times_at_300_K": {"frequency_THz": {"pure": 1.8}, "free_path_nm": {"pure": 190}}, "mean_scattering_rates_of_phonons_at_300_K_per_ns": {"0.5 THz": {"by_the_defects": 3.0, "by_their_mass_alone": 0.012, "by_their_bonds_alone": 4.0, "in_the_pure_crystal": 2.2}, "1 THz": {"by_the_defects": 160, "by_their_mass_alone": 0.2, "by_their_bonds_alone": 37, "in_the_pure_crystal": 4.8}, "1.5 THz": {"by_the_defects": 80, "by_their_mass_alone": 1.1, "by_their_bonds_alone": 100, "in_the_pure_crystal": 9.0}, "2 THz": {"by_the_defects": 100, "by_their_mass_alone": 5.3, "by_their_bonds_alone": 82, "in_the_pure_crystal": 30}, "3 THz": {"by_the_defects": 110, "by_their_mass_alone": 28, "by_their_bonds_alone": 100, "in_the_pure_crystal": 49}, "4 THz": {"by_the_defects": 150, "by_their_mass_alone": 11, "by_their_bonds_alone": 160, "in_the_pure_crystal": 85}}}, "lowest_resonance": {"frequency_THz": 0.88}, "the_guest's_neighbours": [{"to": "1 Ga", "distance_Å": 1.62, "stretching_constant_eV_per_Å2": 7.5}, {"to": "1 Ga", "distance_Å": 1.83, "stretching_constant_eV_per_Å2": 1.6}, {"to": "2 Ga", "distance_Å": 3.13, "stretching_constant_eV_per_Å2": 0.2}, {"to": "2 As", "distance_Å": 3.16, "stretching_constant_eV_per_Å2": 0.8}], "As's_neighbours_in_the_pure_crystal": [{"to": "4 Ga", "distance_Å": 2.46, "stretching_constant_eV_per_Å2": 5.9}], "principal_stiffnesses_against_moving_that_atom_alone_eV_per_Å2": {"H": [0.9, 0.9, 11.5], "As in the pure crystal": [11.4, 11.4, 11.4]}}, "HSE06": {"mean_conductivity_at_300_K_without_free_carriers_W_per_m_K": {"pure": 46.9, "1e17 per cm³": 46.4, "1e18 per cm³": 43.3, "1e19 per cm³": 30.4, "1e20 per cm³": 10.6, "1e21 per cm³": 2.31}, "defects_per_cm3_that_lower_it_by": {"a tenth": 1.4e+18, "half": 2.1e+19}, "with_1e20_defects_per_cm3": {"fall_at_300_K_percent": 77, "added_thermal_resistivity_at_300_K_m_K_per_kW": 73, "conductivity_at_300_K_with_part_of_the_scattering_W_per_m_K": {"the change of mass alone": 38.3, "the change of the bonds alone": 10.8}, "other_conductivities_W_per_m_K": {"at 200 K": {"pure": 76.5, "with_defects": 12.3}, "at 400 K": {"pure": 33.4, "with_defects": 9.36}, "at 600 K": {"pure": 20.8, "with_defects": 7.6}, "with boundaries that limit free paths to 20 nm, at 300 K": {"pure": 7.42, "with_defects": 4.37}, "with boundaries that limit free paths to 100 nm, at 300 K": {"pure": 17.3, "with_defects": 6.62}, "with boundaries that limit free paths to 1000 nm, at 300 K": {"pure": 33.3, "with_defects": 7.99}}, "below_which_half_of_the_heat_is_carried_by_relaxation_times_at_300_K": {"frequency_THz": {"pure": 1.8}, "free_path_nm": {"pure": 220}}, "mean_scattering_rates_of_phonons_at_300_K_per_ns": {"0.5 THz": {"by_the_defects": 48, "by_their_mass_alone": 0.011, "by_their_bonds_alone": 520, "in_the_pure_crystal": 1.9}, "1 THz": {"by_the_defects": 33, "by_their_mass_alone": 0.18, "by_their_bonds_alone": 17, "in_the_pure_crystal": 4.4}, "1.5 THz": {"by_the_defects": 83, "by_their_mass_alone": 1.0, "by_their_bonds_alone": 92, "in_the_pure_crystal": 7.9}, "2 THz": {"by_the_defects": 100, "by_their_mass_alone": 4.8, "by_their_bonds_alone": 81, "in_the_pure_crystal": 27}, "3 THz": {"by_the_defects": 110, "by_their_mass_alone": 29, "by_their_bonds_alone": 100, "in_the_pure_crystal": 50}, "4 THz": {"by_the_defects": 130, "by_their_mass_alone": 12, "by_their_bonds_alone": 170, "in_the_pure_crystal": 70}}}, "lowest_resonance": {"frequency_THz": 0.63}, "the_guest's_neighbours": [{"to": "1 Ga", "distance_Å": 1.61, "stretching_constant_eV_per_Å2": 8.4}, {"to": "1 Ga", "stretching_constant_eV_per_Å2": 0.5}, {"to": "2 Ga", "distance_Å": 3.05, "stretching_constant_eV_per_Å2": 0.2}, {"to": "2 As", "distance_Å": 3.19, "stretching_constant_eV_per_Å2": 0.8}], "As's_neighbours_in_the_pure_crystal": [{"to": "4 Ga", "distance_Å": 2.45, "stretching_constant_eV_per_Å2": 6.1}], "principal_stiffnesses_against_moving_that_atom_alone_eV_per_Å2": {"H": [0.7, 0.9, 11.8], "As in the pure crystal": [11.9, 11.9, 11.9]}}, "PBEsol": {"no_result": "Relaxed in PBEsol with one k-point, it left r²SCAN's structure, so it was relaxed again with 4 symmetric ones. Its force constants, which have one k-point, then leave a distortion unstable, along which it gains under 1 meV with the symmetric ones. So that is probably the single k-point's doing, and no harmonic scattering rates can be given."}}, "structure": {"host": {"cell_in_Å": {"r²SCAN": {"a": 5.672}, "HSE06": {"a": 5.667}, "PBEsol": {"a": 5.683}}, "sites_in_r²SCAN": [["Ga", "4a", 0.0, 0.0, 0.0], ["As", "4c", 0.25, 0.25, 0.25]], "starting_structure": "a measured one from the Crystallography Open Database"}, "the_guest's_place_in_r²SCAN_as_fractions_of_the_cell": [0.07, 0.182, 0.182], "nearby_atoms_in_r²SCAN_in_Å_from_the_guest_with_x_along_a_and_y_in_the_plane_of_a_and_b": [["H", 0.0, 0.0, 0.0], ["Ga", -0.6, -1.07, -1.07], ["Ga", 1.05, 1.06, 1.06], ["Ga", 2.29, 1.95, -0.88], ["Ga", 2.29, -0.88, 1.94], ["As", -1.89, -2.5, 0.41], ["As", -1.89, 0.41, -2.5], ["As", -1.62, 3.03, 0.47], ["As", -1.62, 0.47, 3.03], ["As", 0.99, -2.4, -2.4], ["Ga", -3.18, 1.88, -0.99], ["Ga", -3.18, -0.98, 1.88], ["As", 1.0, 3.29, -2.48], ["As", 1.0, -2.48, 3.29], ["Ga", -0.39, 1.82, -3.86], ["Ga", -0.39, -3.86, 1.82], ["As", 1.06, 3.01, 3.01]]}, "notes": {"on all the methods": ["These values are for this defect alone, spread at random, with no clusters or precipitates. The higher concentrations may be far more than the crystal can dissolve.", "A charged defect comes with free carriers or with other defects that balance its charge, and their own scattering is left out, as is any heat that carriers conduct. For a shallow dopant, the free carriers can scatter more than the dopant does.", "The charge's pull on the ions is included only within the supercell. In 16 tests in r²SCAN, carrying it on to 11 Å by Coulomb's law typically raised the added resistivity by about 10% (from −4 to +21%), so it's probably a little low here, unless other charges screen that pull. The rates at the lowest frequencies typically rose by half, and at most nearly threefold, while some others fell. In 56 more tests it moved the lowest resonance by over 10% in about a tenth, and at most by a factor of two.", "In r²SCAN the guest has moved 1.2 Å off the site of the As that it replaces, so it isn't a plain substitution, and is more like an interstitial beside a vacancy.", "Spin–orbit coupling is left out.", "In r²SCAN, the added resistivity at 1e20 per cm³ changes by 1% without the finest mesh of wavevectors, by relaxation times, and by 2.1% if the second neighbours' own force constants come from the strain alone.", "In the small supercell, one k-point leaves a force of up to 0.15 eV/Å in r²SCAN on the structure that was relaxed with several. So the defect feels its periodic images strongly there, and the other methods' differences from r²SCAN are less sure.", "The pure crystal's own force constants and scattering rates were calculated once beforehand, in 113 core-hours, which the runs below leave out.", "VASP prints its BRMIX warning once in a charged cell's first, rough run, since that starts from neutral atoms' density. That one is harmless."], "on r²SCAN": ["The guest is held so loosely that it would move by 0.27 Å (root mean square) along its softest direction at 300 K, against 0.09 Å in the pure crystal. Harmonic force constants describe that poorly, so these values are rough.", "Left free, it lost some of the symmetry of r²SCAN's structure in the small supercell, but gained only 1 meV by that. The single k-point lacks that symmetry too and is the likely cause, so it was relaxed again with the symmetry held, and that is the structure used."], "on HSE06": ["The guest is held so loosely that it would move by 0.37 Å (root mean square) along its softest direction at 300 K, against 0.09 Å in the pure crystal. Harmonic force constants describe that poorly, so these values are rough.", "Left free, it lost some of the symmetry of r²SCAN's structure in the small supercell, but gained under 1 meV by that. The single k-point lacks that symmetry too and is the likely cause, so it was relaxed again with the symmetry held, and that is the structure used."]}, "run_times": ["r²SCAN relaxation in VASP, 5 runs (64 to 216 atoms): 132 to 1,608 s each on 32 vCPUs (AMD EPYC, Intel Xeon).", "r²SCAN relaxation in VASP (64 atoms): 78 s on 16 vCPUs (Intel Xeon).", "r²SCAN force constants in VASP (64 atoms): 1,872 s on 16 vCPUs (Intel Xeon).", "the change in the force constants, and the supercell's stability, 7 runs: 1 to 3 s each on 4 vCPUs (AMD EPYC, Intel Xeon).", "r²SCAN force constants in VASP, 8 runs (216 atoms): 930 to 1,727 s each on 32 vCPUs (AMD EPYC, Intel Xeon).", "the change in the force constants, matched between the supercells, 2 runs: 1 to 2 s each on 4 vCPUs (AMD EPYC).", "the T-matrix, and the Boltzmann equation in phono3py, 2 runs: 297 to 301 s each on 16 vCPUs (Intel Xeon).", "the scattering's phase shifts, for any resonances, 2 runs: 55 to 90 s each on 16 vCPUs (AMD EPYC).", "HSE06 relaxation in VASP, 2 runs (64 atoms): 597 to 628 s each on 16 vCPUs (Intel Xeon).", "HSE06 force constants in VASP, 2 runs (64 atoms): 1,830 to 2,313 s each on 16 vCPUs (AMD EPYC).", "PBEsol relaxation in VASP, 6 runs (64 atoms): 28 to 321 s each on 16 vCPUs (AMD EPYC, Intel Xeon).", "PBEsol force constants in VASP, 3 runs (64 atoms): 408 to 1,076 s each on 16 vCPUs (AMD EPYC).", "PBEsol relaxation in VASP, 3 runs (64 atoms): 187 to 497 s each on 32 vCPUs (AMD EPYC)."]}